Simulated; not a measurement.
{"material": "amorphous Nb₅₁Ta₁₇Ti₁₂Te₂₀ oxide", "nominal_atomic_percent": {"Nb": 15.27, "O": 70.06, "Ta": 5.09, "Te": 5.99, "Ti": 3.59}, "how_its_cells_were_made": "The learned potential PET-MAD-S 1.6 cooled 6 melts of about 98 atoms (starting temperature 3100 to 3900 K) at 68 to 86 K/ps, with its pressure corrected to DFT's, to 45% of their starting temperature, and then to 300 K in a few ps. VASP, in r²SCAN+rVV10 without spin, then relaxed each glass's atoms and volume at 0 K. Springs kept the hot anions from pairing. So fast a quench leaves more disorder than a real glass has, and the composition may really crystallise or unmix.", "cell": "Number 3 of 6. One cell's values scatter about the glass's.", "atoms_in_the_cell": {"Nb": 15, "O": 70, "Ta": 5, "Te": 6, "Ti": 4}, "structure": {"method": "A learned potential's quench, last relaxed in r²SCAN+rVV10 by our DFT code.", "cubic_cell_side_angstrom": 11.284, "positions_angstrom": {"Nb": [[0.8, 4.24, 10.08], [7.11, 8.6, 5.58], [10.79, 7.03, 0.75], [9.29, 10.65, 6.35], [10.06, 2.37, 0.03], [7.76, 1.95, 8.43], [0.4, 10.35, 0.78], [6.24, 4.01, 1.16], [5.38, 7.46, 0.36], [7.71, 1.01, 2.95], [3.02, 1.23, 6.23], [10.97, 8.01, 4.89], [4.42, 6.1, 8.89], [4.03, 10.68, 11.17], [0.23, 0.36, 8.55]], "O": [[2.15, 10.83, 0.76], [4.95, 3.12, 11.24], [5.57, 6.69, 7.39], [3.52, 1.02, 10.12], [10.48, 0.78, 0.83], [5.39, 10.32, 9.97], [10.55, 0.95, 6.83], [1.62, 2.6, 6.29], [7.32, 8.63, 3.72], [7.44, 4.34, 11.09], [11.26, 1.95, 4.28], [10.0, 4.17, 10.03], [10.16, 6.3, 5.09], [5.81, 7.25, 9.83], [5.15, 4.5, 9.12], [3.68, 2.62, 7.63], [9.74, 6.14, 8.02], [2.83, 9.41, 9.88], [4.82, 0.39, 1.23], [9.95, 8.47, 3.43], [0.33, 7.44, 6.82], [4.37, 11.22, 6.9], [10.01, 8.92, 0.93], [2.6, 7.01, 8.34], [5.38, 5.77, 1.2], [10.54, 9.97, 7.88], [1.45, 7.52, 4.53], [1.88, 0.35, 7.87], [9.98, 3.92, 6.1], [1.37, 5.25, 6.02], [9.53, 3.58, 1.42], [5.97, 1.81, 8.85], [7.02, 8.28, 0.9], [11.08, 9.91, 5.45], [2.03, 0.22, 4.99], [0.35, 10.64, 2.72], [0.6, 3.17, 0.28], [3.58, 5.27, 7.1], [7.54, 10.47, 5.65], [7.3, 2.01, 1.54], [4.0, 6.62, 5.06], [4.26, 8.85, 0.83], [8.27, 10.64, 2.17], [5.28, 8.96, 5.75], [8.65, 1.78, 10.12], [8.2, 1.68, 6.58], [0.27, 8.0, 9.39], [8.87, 6.68, 1.93], [9.06, 8.58, 6.3], [3.56, 6.65, 10.63], [11.26, 1.96, 9.51], [7.37, 4.63, 2.61], [9.6, 6.49, 10.78], [11.15, 5.77, 2.02], [4.13, 1.99, 4.93], [8.72, 8.33, 9.12], [0.54, 4.43, 8.14], [0.95, 5.96, 10.8], [8.47, 2.49, 3.97], [5.99, 0.69, 3.61], [9.51, 0.24, 4.59], [8.31, 11.13, 8.26], [6.92, 6.62, 5.25], [8.05, 3.77, 8.3], [2.82, 8.81, 6.46], [5.05, 3.1, 2.59], [2.6, 3.84, 9.49], [6.62, 9.18, 7.8], [1.12, 8.33, 0.57], [0.17, 10.63, 10.2]], "Ta": [[9.74, 2.24, 5.38], [2.02, 7.81, 10.13], [8.43, 8.73, 2.16], [4.31, 2.59, 9.55], [2.4, 6.96, 6.19]], "Te": [[4.31, 1.45, 2.99], [4.41, 9.43, 7.41], [7.47, 9.75, 9.38], [8.52, 5.32, 9.53], [9.27, 4.96, 2.77], [5.42, 5.6, 5.81]], "Ti": [[10.28, 8.12, 8.16], [0.3, 0.11, 4.31], [2.18, 3.92, 7.34], [10.83, 5.46, 6.63]]}}, "density": {"method": "The volume that VASP's r²SCAN+rVV10 gave after the learned potential's quench.", "known_error": "It was 4% from the measured density (root mean square) in 45 oxide glasses and dense films.", "g_per_cm3": 5.06}, "thermal_conductivity": {"method": "Calculated by the harmonic theory of Allen and Feldman, in r²SCAN+rVV10 without spin, by our plane-wave PAW DFT code. That relaxed the cell's atoms again at its volume, to 0.003 eV/Å, and found its force constants by perturbation theory, at 500 eV and Γ. They were interpolated to 4×4×4 wavevectors, with the long-ranged forces of the Born charges. A mode's diffusivity sums its couplings to the others by the heat flux, and we gave that sum's delta function a Gaussian's standard deviation of 1.1 meV, which is four spacings of the lower half of the modes. The modes have Bose–Einstein statistics, and the structure is frozen at every temperature. Anharmonicity, the long free paths of sound waves, any electrons' heat and a film's interfaces are left out.", "known_error": "It usually reads low, and it failed its check on films. For about 55 bulk oxide glasses at room temperature, it gave a median 0.8 of the measured value, and 0.65 to 1.1 for eight in ten. About a quarter of those were measured as diffusivities, which we multiplied by our own heat capacities. For 19 oxide and nitride films the median was 0.8 too, but that range was 0.5 to 1.6, and it predicted the changes between one laboratory's films no better than assuming none. In–Zn and In–Ga–Zn oxides read 0.45 to 0.75, and no oxide of Hf or Zr could be checked. Other temperatures are nearly unchecked, and the cold values can be much lower still, as Si₃N₄'s was at 100 K.", "at_300_k_w_per_m_k": 0.653, "along_x_y_and_z_at_300_k_w_per_m_k": [0.641, 0.71, 0.608], "by_temperature_w_per_m_k": {"100 K": 0.325, "150 K": 0.451, "200 K": 0.541, "250 K": 0.606, "300 K": 0.653, "400 K": 0.714, "500 K": 0.749, "600 K": 0.77}}, "dielectric_response": {"method": "Perturbation theory in r²SCAN+rVV10 by our DFT code, on a shifted 2×2×2 mesh, with the ions' part from the harmonic modes at Γ. One soft mode can dominate that part in a cell.", "known_error": "These weren't themselves checked against measurements. In 356 oxide cells both constants were a median 2% above those of a method in VASP, whose static constant erred by about 25% against measured oxides. That one was 1.6 to 1.8 times too high for five of nine films with much La or Zr, and only 0.4 to 0.6 of the four highest measured constants, those of Nb₂O₅, SrTa₂O₆, LaLuO₃ and a bismuth borate.", "electronic_dielectric_constant": 4.6, "static_dielectric_constant": 24.5, "mean_born_charges_e": {"Nb": 6.09, "O": -2.5, "Ta": 6.89, "Te": 4.78, "Ti": 5.11}}, "run_times": ["r²SCAN+rVV10 relaxation, perturbation theory with a field and Allen–Feldman sums in our DFT code (100 atoms): 1,344 s on 16 vCPUs (Intel Xeon)."]}